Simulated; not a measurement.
{"step": "TaBr* → Ta* + Br*", "covered_by": "Cl*, 6 in the cell, or 3.9 a nm²", "face": "TaSi₂(10-12)", "about": "Part of a network of reactions for the thermal atomic layer deposition of TaSi2 on itself. The slab was cut from the crystal at rev-vdW-DF2's lattice (a = 4.800, c = 6.586 Å), and is 7.6 Å thick, with its lowest 52% of atoms held and Si outermost. In rev-vdW-DF2 it had the lowest surface energy of 24 endings of 6 low-index faces that aren't polar, each in its smallest cell, at chemical potentials midway between those of the film's equilibria with its two neighbouring solids. In rev-vdW-DF2's tests of this slab with Cl, CO and an adatom, a finer k-mesh than the energies' moved an energy of adsorption by up to 0.009 eV (0.6%), a wider cell (where the site was the same) by 0.01 eV (0.7%), and more held layers by 0.06 eV (3.8%), where the percentages are of those energies' mean size.", "method": "Plane-wave PAW DFT in our DFT code. rev-vdW-DF2 made the structures and vibrations, from starts that learned potentials proposed, and r²SCAN+rVV10, optB88-vdW and RPBE are single points on those structures. optB88-vdW is close kin to rev-vdW-DF2, so their agreement shows little. RPBE has no dispersion, so it binds large fragments too weakly, to the slab and to each other. A star marks what is adsorbed. Energies are electronic, with no zero-point energy unless they say so. PET-MAD ran with D3 dispersion. The slab is Ta27Si60, with its lowest 45 atoms held, in a cell of 1.53 nm² by 25 Å, with a dipole correction. Its k-mesh is 2×2 shifted for structures and 3×3 shifted for energies, which are extrapolated from a Gaussian smearing of 0.2 eV. Each energy had a search for lower electronic states. rev-vdW-DF2's also tested for a magnet, and the other methods have spin only where it found one. In a bond or a structure the slab's atoms are marked (s) and the layer's (l), and z is from the slab's highest atom under the layer alone. Atoms count as bonded within 1.22 times the sum of their covalent radii plus 0.1 Å, and hollows of different stacking aren't told apart. Wavenumbers are with the slab held still, so by the reduced mass the stretch of a bond to one of its atoms is too low, by up to about half where that atom is much the lighter. The layer is held still too, so the stretch of a heavy atom's bond to one of its light atoms can be several times too low. The layer's copies are spectators, and whatever the equation names is added to them. Every structure has that same count, which stay whole on the slab but are arranged anew, and its energy is taken against the layer alone, as its own search arranged it, which needn't be the lowest way. What is added can squeeze the spectators into the rest of a small cell, which can cost more than on a wide face at this coverage. Only a metal atom that is added, bare or in a complex, may bond to spectators, and not if one of its ligands is their like. Any other bond to one counts as another species, and so as another step. Whether such a layer would form, or last at a process's temperature, isn't tested here. Each reactant and product is at its lowest found, in a cell of its own with the whole layer.", "the_layer_alone_in_rev-vdW-DF2": {"copies_by_their_bonds": {"Cl to 1 Si and 1 Ta": 5, "Cl to 1 Si": 1}}, "search": "The learned potential PET-MAD began 18 scans and 40 guesses with the bonds half made, tried tops in 80 further arrangements of the spectators, and refined the lowest. DFT tried 3 of its lowest paths, and a lower one may exist. Moves between sites, of the spectators too, are taken to be faster than the step.", "known_errors": ["Against 15 barriers of small molecules on Ru, Rh, Ir and NiAl, derived from measurements (three are those of functionals that match molecular beams, one of them RPBE), the mean absolute error was 0.41 eV (46% of the mean size) in rev-vdW-DF2, 0.50 (55%) in r²SCAN+rVV10, 0.35 (39%) in optB88-vdW and 0.16 (18%) in RPBE. On average rev-vdW-DF2 put the 7 from the gas 0.56 eV (77%) too low, the 5 splittings on the surface 0.29 eV (31%) too low and the 3 recombinations 0.28 eV (22%) too high. In rev-vdW-DF2, 29 differences between them of over 0.2 eV (0.87 on average) were 58% off, and 86% had the right sign. So rev-vdW-DF2 missed our pass mark (0.2 eV and 25%, with differences under 50% off and 85% right in sign). RPBE met it. Trends between faces are barely tested. No measured case had a halogen, a precursor or a large ligand, or was on Mo or a silicide.", "In all 26 whole reactions that were checked against tabulated enthalpies (of metal halides, carbonyls and RuO₄), all four methods put the way from the gaseous precursor to the film too far uphill, by a mean 1.6 to 1.9 eV a molecule (47% to 57% of the mean size). Their spread doesn't show this error, and how it's shared among the steps is unknown.", "That check is of clean faces. Among spectators only two values were checked, water's binding among O on Ru and CO's barrier to burning among O on Rh (with 0.44 of a layer, against the measured 0.5), and the mean absolute error was 0.18 eV (20% of the mean size) in rev-vdW-DF2, 0.33 (37%) in r²SCAN+rVV10, 0.18 (21%) in optB88-vdW and 0.27 (30%) in RPBE. These are too few for a pass.", "A lower arrangement may exist. A fragment that is no step's reactant has seldom had such a start.", "Of 161 random states and tops on covered faces, a search twice as long from another seed found one lower by over 0.1 eV for 29 (18%), by 1.12 eV at most, and only a higher one for 25. It found one for 1 of the 2 that had none.", "In 14 random cases with no spin in the narrower cells, VASP's r²SCAN+rVV10 gave the saddles' heights over their two ends within 0.008 eV of this program's on average (1.0% of their mean size), and 0.04 eV at worst."], "outcome": "On the lowest proposed path DFT couldn't converge this step's saddle, so the barrier is only an estimate, which may be too high or too low. The top is no stationary point: DFT relaxed it with its reacting coordinates held where PET-MAD's path was highest, and with springs on any other bond within the adsorbate that was about to part. ", "top_above_the_reactants_eV": {"clean": {"rev-vdW-DF2": 1.41, "r²SCAN+rVV10": 1.53, "optB88-vdW": 1.43, "RPBE": 1.61}}, "top_above_the_products_eV": {"clean": {"rev-vdW-DF2": 0.23, "r²SCAN+rVV10": 0.28, "optB88-vdW": 0.2, "RPBE": 0.22}}, "reaction_energy_eV": {"covered": {"rev-vdW-DF2": 1.31, "r²SCAN+rVV10": 1.48, "optB88-vdW": 1.31, "RPBE": 1.59, "range": "0.28 eV, 20% of their mean size (0.17 eV without RPBE)", "signs": "agree"}, "clean": {"rev-vdW-DF2": 1.18, "r²SCAN+rVV10": 1.25, "optB88-vdW": 1.23, "RPBE": 1.39}}, "in_rev-vdW-DF2": {"apart": {"TaBr*": "Ta to 5 Si and 2 Ta", "Ta*": "Ta to 4 Si and 2 Ta", "Br*": "Br to 1 Si and 1 Ta"}, "at_the_top": {"bonds_to_the_slab_Å": {"Ta1–Si(s)": [2.38, 2.43, 2.62], "Ta1–Ta(s)": [2.89, 2.93, 3.03], "Br2–Si(s)": [2.63], "Br2–Ta(s)": [2.74]}, "bader_charge_e": 0.17, "bader_charges_e": {"Ta1": 0.68, "Br2": -0.52}, "work_function_eV": {"the_layer_alone": 4.86, "with_it": 4.96}, "wavenumbers_cm-1": "60i 72 89 129 138 175", "to_the_nearest_spectators_Å": ["Ta1–Cl(l) 2.54", "Br2–Cl(l) 3.70", "Br2–Cl(l) 4.31"], "structure_Å": "Ta1 0.00 0.00 0.50; Br2 0.86 3.23 1.26; Si(s) 0.23 -0.21 -2.10; Ta(s) 1.03 2.22 -1.29; Ta(s) -2.04 -1.33 -1.13; Ta(s) 2.43 -0.75 -0.88; Si(s) -1.61 1.52 -0.39; Si(s) 0.44 -2.36 0.09; Si(s) 1.92 4.78 -0.58; Cl(l) -2.08 -1.05 1.50; Cl(l) 4.47 2.45 1.42; Cl(l) -3.25 4.27 2.04"}}, "doubts": ["Some of these results are doubtful; see the notes after them."], "notes_on_the_results": {"doubts": ["In rev-vdW-DF2 1 of 3 starts of Ta* didn't stay as they were. The lowest of those bonded to a spectator, or changed or pushed off one, 1.17 eV below the given state, which may be short-lived."]}, "run_times": ["a search for a fragment's layers with the learned potential PET-MAD (108 atoms): 3,490 s on 16 vCPUs (AMD EPYC).", "anneals by molecular dynamics, and relaxations with a learned potential, and not DFT (93 atoms): 121 s on one shared H100.", "relaxations with a learned potential, and not DFT (93 atoms): 1 s on one shared H100.", "rev-vdW-DF2 relaxation of a slab in our DFT code, 5 runs (93 atoms): 119 to 214 s each on 16 vCPUs (AMD EPYC, Intel Xeon).", "rev-vdW-DF2 single point on a slab in our DFT code, with a search for lower electronic states, 3 runs (93 to 95 atoms): 33 to 438 s each on 16 vCPUs (AMD EPYC).", "a search for a fragment's poses with the learned potential PET-MAD (89 atoms): 300 s on 16 vCPUs (AMD EPYC).", "a search for a step's saddles with the learned potential PET-MAD, 2 runs (89 to 95 atoms): 1,209 to 1,910 s each on 16 vCPUs (AMD EPYC, Intel Xeon).", "a search for a fragment's poses among spectators with the learned potential PET-MAD (95 atoms): 272 s on 16 vCPUs (Intel Xeon).", "rev-vdW-DF2 search for a saddle and its ends in our DFT code, with the learned potential PET-MAD choosing the steps (95 atoms): 1,566 s on 16 vCPUs (AMD EPYC).", "r²SCAN+rVV10 single point on a slab in our DFT code, with a search for lower electronic states, 2 runs (93 to 95 atoms): 234 to 252 s each on 16 vCPUs (AMD EPYC, Intel Xeon).", "optB88-vdW single point on a slab in our DFT code, with a search for lower electronic states, 2 runs (93 to 95 atoms): 88 to 101 s each on 16 vCPUs (AMD EPYC, Intel Xeon).", "RPBE single point on a slab in our DFT code, with a search for lower electronic states, 2 runs (93 to 95 atoms): 42 to 81 s each on 16 vCPUs (AMD EPYC).", "rev-vdW-DF2 force constants of an adsorbate by finite differences in our DFT code (95 atoms): 212 s on 16 vCPUs (AMD EPYC)."]}